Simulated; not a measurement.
{"formula": "RhIrZnIn", "space_group": "F-43m", "property": "relaxed structure and formation energy", "method": {"name": "r²SCAN", "program": "our DFT code", "known_error": "On alloys and other crystals with few anions or none in our tests, it missed measured formation enthalpies by 0.05 eV per atom and volumes by 1.5% on average. Its competing phases and elements may have used any of our builds. Put on one zero, their energies agreed within 0.13 meV per atom in nine of ten, but about one magnetic run in fifty ended in another state."}, "notes": ["A learned potential took the relaxation's first steps, and DFT finished it. No distortion of lower symmetry was looked for, except any that an order of spins or orbitals brings, so the crystal may be unstable against one.", "The values with spin–orbit coupling rest on a further run, with no atom moved. All the others leave it out. In our tests on six compounds, our DFT code and VASP differed by 0.01 eV per atom on average in the coupling's effect on the formation energy.", "The hull is built from a list of measured and predicted phases of these elements, in the same method. Most of those were relaxed by a learned potential and then loosely by DFT, which in a few left the potential's cell as it was.", "In our tests the cohesive energies of 22 transition metals missed by 0.4 eV per atom on average, and a compound carries its elements' errors in proportion.", "The states at the Fermi level are averaged over about 0.1 eV.", "The formation energy is relative to fcc Rh, fcc Ir, hcp Zn and tetragonal In.", "Our list of phases has no other structure of this formula, so none was compared."], "values": {"formation_energy_eV_per_atom": -0.344, "energy_above_hull_meV_per_atom": 35, "cohesive_energy_eV_per_atom": 4.45, "band_gap_eV": 0.0, "states_at_fermi_level_per_eV_per_atom": 0.28, "unenhanced_sommerfeld_coefficient_mJ_per_K2_per_mol_of_atoms": 0.65, "density_g_per_cm3": 13.11, "volume_Å3_per_atom": 15.05, "magnetic_order": "none", "formation_energy_with_spin_orbit_eV_per_atom": -0.333, "band_gap_with_spin_orbit_eV": 0.0, "states_at_fermi_level_with_spin_orbit_per_eV_per_atom": 0.29, "dimensions_of_bonding": 3, "is_polar": false, "nearest_neighbours_Å": {"Ir–Zn": 2.69, "Rh–In": 2.69, "Rh–Zn": 2.69}, "neighbours": {"Rh": "4 Zn at 2.69 Å, 4 In at 2.69 Å and 6 Ir at 3.11 Å", "Ir": "4 Zn at 2.69 Å, 4 In at 2.69 Å and 6 Rh at 3.11 Å", "Zn": "4 Ir at 2.69 Å, 4 Rh at 2.69 Å and 6 In at 3.11 Å", "In": "4 Rh at 2.69 Å, 4 Ir at 2.69 Å and 6 Zn at 3.11 Å"}, "lowest_mixture_of_other_formulas": [{"formula": "Rh4ZnIn3", "space_group": "P4/mmm", "share_of_atoms": 0.4, "formation_energy_eV_per_atom": -0.517, "structure_is_from": "Alexandria"}, {"formula": "IrZn", "space_group": "C2/m", "share_of_atoms": 0.383, "formation_energy_eV_per_atom": -0.24, "structure_is_from": "OQMD"}, {"formula": "Rh3Ir2In6", "space_group": "P-3m1", "share_of_atoms": 0.183, "formation_energy_eV_per_atom": -0.415, "structure_is_from": "our own calculations"}, {"formula": "Ir3Zn", "space_group": "Imm2", "share_of_atoms": 0.033, "formation_energy_eV_per_atom": -0.122, "structure_is_from": "OQMD"}], "energy_above_that_mixture_meV_per_atom": 35}, "structure": {"cell": {"a": 6.221}, "sites": [["Rh", "4a", 0, 0, 0], ["Ir", "4b", 0.5, 0.5, 0.5], ["Zn", "4c", 0.25, 0.25, 0.25], ["In", "4d", 0.75, 0.75, 0.75]], "relaxed_in": "r²SCAN", "before_relaxation": {"source": "a calculated one from the Alexandria database", "space_group": "F-43m", "cell": {"a": 6.288}, "sites": [["Rh", "4a", 0, 0, 0], ["Ir", "4b", 0.5, 0.5, 0.5], ["Zn", "4c", 0.25, 0.25, 0.25], ["In", "4d", 0.75, 0.75, 0.75]]}}, "notes_on_the_results": {"notes": ["No lower state came from starting with parallel spins."]}, "run_times": {"relaxation_and_ground_state": ["The learned potential PET-MAD, first guess at the structure, which DFT may not use (4 atoms): 9 s on 4 vCPUs (Intel Xeon).", "Our DFT code, r²SCAN single point, 4 runs (4 atoms): from 5 s (8×8×8 k-mesh, light settings) to 7 s (8×8×8 k-mesh, spin-polarised, light settings) on 4 vCPUs (AMD EPYC), summing to 26 s.", "Our DFT code, r²SCAN relaxation, 2 runs (4 atoms): 8 s (9×9×9 k-mesh, 2 steps) and 20 s (15×15×15 k-mesh, 4 steps) on 4 vCPUs (AMD EPYC).", "Our DFT code, r²SCAN single point with band energies (4 atoms, 9×9×9 k-mesh, bands at 132 k-points): 10 s on 4 vCPUs (AMD EPYC).", "Our DFT code, r²SCAN single point with density of states (4 atoms, 13×13×13 k-mesh): 13 s on 4 vCPUs (AMD EPYC).", "Our DFT code, r²SCAN+SOC single point with density of states (4 atoms, 13×13×13 k-mesh): 11 s on 16 vCPUs (AMD EPYC).", "Together these used 8.7 vCPU-minutes."]}}